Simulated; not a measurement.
{"material": "amorphous Zn₄₀In₃₄Sn₂₆ oxide", "family": "amorphous oxide semiconductors", "design": {"base": "In", "second": "Zn", "second_percent": 40, "third": "Sn", "third_percent": 26, "fourth": null, "fourth_percent": 0}, "nominal_atomic_percent": {"In": 13.99, "O": 58.85, "Sn": 10.7, "Zn": 16.46}, "method": "One cell of this glass, which learned potentials quenched from the melt and DFT then relaxed. One cell's values scatter about the glass's. Springs kept the hot anions from pairing. So fast a quench leaves more disorder than a real glass has, and the composition may really crystallise or unmix. VASP then calculated the cells in r²SCAN+rVV10 at one k-point, without spin. A cell counts as relaxed if no force is over 0.15 eV/Å. A learned potential proposes how the ions follow a strain or a field, and directions in which it slides are pinned. That can leave one cell's modulus a fifth too high. The moduli are Voigt's averages, an upper bound. Neighbours are counted within 1.32 times the cation's usual distance to its three nearest anions, and their means are over the cations. The mean bond length averages each kind of bond's median. The formation energy is from the elements' crystals and molecules, whose runs had their own cutoff and k-meshes, with no correction. The electrons' responses are plain r²SCAN's. ε∞ is from our DFT code, by perturbation theory on a 3×3×3 mesh, with the cells as VASP had relaxed them. The ions' part of κ is VASP's, with Born charges from a finite field at one k-point. The spectrum is VASP's, of independent electrons on a 3×3×3 mesh, with the empty bands raised by HSE06's shift. Tauc's line is fitted where α is 30,000 to 200,000 per cm, and no gap is given where it ends well below the cells' lowest transitions. The index is at 633 nm, from our DFT code's ε∞, with that spectrum's dispersion.", "check_against_measurements": {"summary": "Against measurements on dense films and bulk glasses of oxides and oxynitrides, this method's mean error, and its root-mean-square error in a change, were: density 1% low and 5% (45 cases); Young's modulus 18% low and 21% (29 cases); index 1% high and 3% (34 cases); dielectric constant κ 3% low and 37% (76 cases); Tauc gap 13% low and 23% (31 cases, and 1 with no value). Over amorphous materials of all sorts, they were 1% high and 2% for 50 bond lengths, and 1% high and 13% for 53 coordination numbers. No formation energy or thermal conductivity was compared. Those cases had ε∞ from VASP's finite field at one k-point, so the index and κ with our DFT code's ε∞ haven't been compared with measurements.", "properties": {"density": {"bar": "met", "least_change_taken_as_resolved": "12%"}, "Young's modulus": {"bar": "missed, with an error in a change of 21% (23% among films), against a bar of 11% and 64% for predicting no change", "least_change_taken_as_resolved": "26%"}, "refractive index": {"bar": "missed, with an error in a change of 4.1% among films, against a bar of 3.5% and 19% for predicting no change", "least_change_taken_as_resolved": "7%"}, "dielectric constant κ": {"bar": "missed, with an error in a change of 37% (45% among films), against a bar of 15% and 90% for predicting no change", "least_change_taken_as_resolved": "57%"}, "mean bond length": {"bar": "missed, with an error in a change of 2.7% among films, against a bar of 2% and 22% for predicting no change", "least_change_taken_as_resolved": "4%"}, "mean coordination number": {"bar": "missed, with an error in a change of 13% (15% among films), against a bar of 10% and 69% for predicting no change", "least_change_taken_as_resolved": "17%"}}}, "atoms_in_the_cell": {"In": 14, "O": 60, "Sn": 11, "Zn": 17}, "density_g_per_cm3": 6.411, "youngs_modulus_gpa": 115.401, "mean_coordination": 5.167, "mean_bond_length_angstrom": 2.077, "formation_energy_ev_per_atom": -1.707, "static_dielectric_constant": 14.485, "refractive_index": 2.162, "bulk_modulus_gpa": 111.442, "shear_modulus_gpa": 43.468, "electronic_dielectric_constant": 4.374, "hse06_gap_between_levels_at_gamma_ev": 2.024, "failures": [], "structure_from_the_learned_potential": {"cubic_cell_side_angstrom": 10.894, "positions_angstrom": {"In": [[6.642, 5.95, 0.425], [3.941, 5.685, 3.484], [10.836, 7.171, 5.953], [2.432, 7.342, 9.347], [1.097, 5.664, 1.025], [7.536, 0.538, 3.08], [7.674, 9.27, 0.116], [7.739, 7.113, 8.282], [5.144, 9.361, 8.819], [7.529, 9.515, 5.818], [6.224, 4.202, 8.291], [6.288, 1.467, 10.886], [4.974, 3.077, 5.242], [0.65, 2.442, 10.128]], "O": [[9.526, 8.906, 6.176], [6.784, 2.097, 4.642], [8.873, 0.284, 4.773], [9.549, 8.454, 0.891], [0.281, 0.511, 0.46], [0.415, 6.655, 10.212], [4.025, 3.968, 1.797], [10.594, 4.698, 2.175], [1.638, 9.082, 1.288], [3.004, 6.225, 0.082], [2.88, 0.747, 1.535], [6.197, 10.174, 4.307], [3.868, 1.738, 4.131], [9.764, 3.212, 0.056], [9.853, 1.486, 8.776], [2.117, 2.467, 6.774], [6.366, 10.545, 9.908], [6.59, 7.674, 10.065], [6.386, 8.513, 7.29], [4.408, 2.29, 10.16], [10.072, 2.479, 5.7], [3.77, 10.865, 7.697], [4.612, 7.336, 4.69], [8.074, 0.362, 0.949], [3.612, 8.185, 7.752], [5.149, 6.922, 1.958], [7.116, 2.595, 9.422], [5.869, 1.432, 2.039], [0.527, 5.015, 5.721], [7.433, 7.624, 4.441], [1.826, 3.665, 0.433], [10.306, 6.807, 3.979], [3.669, 9.131, 10.409], [0.665, 0.096, 6.784], [6.327, 5.836, 6.931], [5.685, 4.605, 3.958], [2.933, 3.957, 8.706], [5.111, 2.716, 7.269], [2.035, 1.09, 9.379], [1.094, 0.343, 4.006], [10.891, 3.812, 8.467], [7.639, 0.31, 7.152], [8.89, 8.962, 9.128], [8.045, 5.252, 9.428], [1.42, 3.127, 3.64], [9.442, 6.259, 7.262], [5.286, 5.11, 9.929], [2.08, 6.167, 2.812], [3.529, 4.729, 5.557], [8.125, 3.515, 7.177], [8.467, 4.624, 4.403], [9.079, 2.268, 2.735], [1.374, 8.741, 5.705], [10.041, 9.446, 3.296], [1.281, 9.215, 9.172], [7.12, 3.934, 1.232], [4.057, 9.389, 2.678], [1.515, 6.35, 7.706], [7.278, 8.967, 2.183], [8.151, 6.228, 1.893]], "Sn": [[2.129, 9.699, 7.333], [3.699, 4.21, 10.677], [8.926, 7.78, 2.898], [8.904, 3.364, 9.143], [2.182, 10.536, 10.836], [10.684, 10.141, 5.1], [8.69, 4.32, 2.431], [2.105, 4.568, 6.914], [8.159, 1.832, 5.997], [5.724, 8.386, 3.383], [3.569, 1.946, 8.305]], "Zn": [[0.209, 1.923, 7.273], [10.647, 2.244, 3.806], [8.911, 10.742, 8.501], [5.752, 3.339, 2.45], [0.719, 5.142, 3.794], [10.459, 8.369, 10.047], [3.631, 7.983, 1.194], [2.149, 1.794, 4.921], [9.527, 1.539, 0.957], [10.689, 5.736, 8.66], [4.493, 0.404, 2.896], [6.991, 5.731, 5.001], [2.557, 2.608, 2.152], [10.687, 9.873, 1.565], [9.515, 4.503, 6.028], [2.216, 10.112, 2.89], [4.943, 7.228, 6.548]]}}, "structure_relaxed_by_dft": {"cubic_cell_side_angstrom": 10.889, "positions_angstrom": {"In": [[6.648, 5.948, 0.422], [3.936, 5.681, 3.48], [10.84, 7.168, 5.96], [2.423, 7.341, 9.333], [1.095, 5.668, 1.023], [7.539, 0.548, 3.077], [7.671, 9.26, 0.114], [7.737, 7.113, 8.272], [5.146, 9.361, 8.81], [7.519, 9.514, 5.81], [6.217, 4.198, 8.283], [6.287, 1.472, 10.886], [4.973, 3.074, 5.239], [0.648, 2.441, 10.129]], "O": [[9.524, 8.902, 6.187], [6.776, 2.088, 4.645], [8.862, 0.278, 4.777], [9.547, 8.441, 0.894], [0.287, 0.515, 0.452], [0.418, 6.658, 10.206], [4.023, 3.973, 1.796], [10.589, 4.699, 2.17], [1.631, 9.073, 1.273], [3.006, 6.229, 0.072], [2.884, 0.745, 1.542], [6.18, 10.175, 4.29], [3.864, 1.73, 4.137], [9.754, 3.217, 0.06], [9.837, 1.488, 8.769], [2.119, 2.464, 6.781], [6.361, 10.542, 9.91], [6.579, 7.671, 10.05], [6.387, 8.513, 7.283], [4.409, 2.292, 10.154], [10.069, 2.471, 5.7], [3.777, 10.863, 7.688], [4.623, 7.318, 4.684], [8.075, 0.347, 0.954], [3.614, 8.179, 7.742], [5.151, 6.908, 1.954], [7.109, 2.599, 9.422], [5.871, 1.43, 2.039], [0.521, 5.005, 5.72], [7.432, 7.627, 4.44], [1.821, 3.671, 0.427], [10.31, 6.813, 3.983], [3.676, 9.143, 10.4], [0.671, 0.097, 6.778], [6.318, 5.829, 6.932], [5.677, 4.602, 3.958], [2.954, 3.973, 8.697], [5.116, 2.705, 7.264], [2.04, 1.096, 9.372], [1.089, 0.347, 4.004], [0.01, 3.812, 8.465], [7.615, 0.311, 7.153], [8.885, 8.951, 9.126], [8.06, 5.262, 9.433], [1.42, 3.115, 3.638], [9.429, 6.263, 7.252], [5.295, 5.096, 9.932], [2.075, 6.155, 2.809], [3.523, 4.726, 5.559], [8.119, 3.518, 7.177], [8.45, 4.609, 4.401], [9.071, 2.258, 2.737], [1.382, 8.741, 5.69], [10.028, 9.453, 3.294], [1.286, 9.217, 9.155], [7.12, 3.922, 1.224], [4.045, 9.376, 2.679], [1.503, 6.36, 7.69], [7.268, 8.95, 2.171], [8.15, 6.22, 1.894]], "Sn": [[2.135, 9.7, 7.319], [3.694, 4.214, 10.673], [8.929, 7.775, 2.894], [8.9, 3.367, 9.141], [2.192, 10.54, 10.833], [10.676, 10.134, 5.1], [8.689, 4.311, 2.427], [2.094, 4.569, 6.916], [8.154, 1.832, 6.001], [5.719, 8.378, 3.372], [3.572, 1.948, 8.301]], "Zn": [[0.211, 1.919, 7.274], [10.645, 2.22, 3.804], [8.881, 10.737, 8.508], [5.749, 3.338, 2.45], [0.722, 5.117, 3.797], [10.471, 8.387, 10.043], [3.637, 7.973, 1.178], [2.142, 1.792, 4.932], [9.518, 1.538, 0.953], [10.662, 5.74, 8.666], [4.507, 0.392, 2.916], [6.982, 5.735, 4.998], [2.563, 2.606, 2.156], [10.674, 9.878, 1.563], [9.504, 4.505, 6.026], [2.207, 10.101, 2.89], [4.937, 7.219, 6.547]]}}, "run_times": ["r²SCAN response to a field in our DFT code, 4 runs (97 to 102 atoms): 26 to 31 s each on one H100."]}